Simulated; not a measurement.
{"formula": "Ni8Pt", "space_group": "I4/mmm", "property": "plasma frequency and Fermi velocity", "method": {"name": "r²SCAN", "program": "The DFT code and BoltzTraP2 26.3.1", "known_error": "In our tests on 28 metals, its plasma frequencies missed the measured ones by 13% in the median and were mostly too high, most of all in the magnets Fe and FeSn, at 1.7 and 2.6 times the measured."}, "notes": ["BoltzTraP2 interpolated the bands from 210 irreducible k-points. The sums over the Fermi surface are at 300 K, without spin–orbit coupling. The plasma frequency is Drude's, unscreened. All electrons are taken to have one mean free path λ, which isn't calculated. Correlations that make electrons heavier are left out.", "These are the figures of the magnetic order that is given, and can change much with that order.", "The remaining notes are on the crystal's structure and ground state.", "r²SCAN can give a metal moments that are too large, or that the real one lacks, and can choose the wrong order."], "structure": {"cell": {"a": 7.515, "c": 3.545}, "sites": [["Ni", "8h", 0.3285, 0.3285, 0], ["Ni", "8i", 0.3382, 0, 0], ["Pt", "2a", 0, 0, 0]], "relaxed_in": "r²SCAN", "starting_structure": "a calculated one from the Alexandria database"}, "values": {"plasma_frequency_eV": 6.38, "rms_fermi_velocity_1e5_m_per_s": 3.84, "resistivity_times_mean_free_path_1e-16_ohm_m2": 6.16, "lowest_plasma_frequency_eV": 6.12, "highest_plasma_frequency_eV": 6.5, "resistivity_times_mean_free_path_along_best_axis_1e-16_ohm_m2": 6.05, "resistivity_times_mean_free_path_along_worst_axis_1e-16_ohm_m2": 6.21, "spin_polarisation_of_current_percent": 36}, "ground_state": {"method": "r²SCAN", "program": "dft", "energy_above_hull_meV_per_atom": 8, "magnetic_order": "ferromagnetic"}, "notes_on_the_results": {"notes": ["The plasma frequency is 6.50 eV in the ab plane and 6.12 along c, with a root mean square of 6.38.", "The resistivity times λ is 6.21 × 10⁻¹⁶ Ω m² in the ab plane and 6.05 along c, with a harmonic mean of 6.16.", "The mean plasma frequency is 5.26 eV for the majority spin and 3.60 eV for the minority spin, which add in squares. In these sums the two spins have 0.14 and 1.03 states per eV and atom, with root-mean-square velocities of 9.20 and 2.31 × 10⁵ m/s. With one relaxation time, the current's spin polarisation is 36%, in favour of the majority spin."]}, "run_times": {"this_property": ["r²SCAN single point with band energies, 3 runs (9 atoms, 1,029 k-points, spin-polarised): from 17 s (bands at 78 k-points) to 24 s (bands at 320 k-points) on 16 vCPUs (AMD EPYC), summing to 60 s.", "BoltzTraP2, band interpolation and Boltzmann transport, 2 runs (9 atoms, 20 bands): 55 s (210 irreducible k-points) and 61 s (78 irreducible k-points) on 4 vCPUs (Intel Xeon).", "Together these used 24 vCPU-minutes."]}}